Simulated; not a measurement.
{"formula": "SrPt2AlSi", "space_group": "P4/nmm", "property": "relaxed structure and formation energy", "method": {"name": "r²SCAN", "program": "our DFT code", "known_error": "On alloys and other crystals with few anions or none in our tests, it missed measured formation enthalpies by 0.05 eV per atom and volumes by 1.5% on average. Its competing phases and elements may have used any of our builds. Put on one zero, their energies agreed within 0.13 meV per atom in nine of ten, but about one magnetic run in fifty ended in another state."}, "notes": ["A learned potential took the relaxation's first steps, and DFT finished it. No distortion of lower symmetry was looked for, except any that an order of spins or orbitals brings, so the crystal may be unstable against one.", "The values with spin–orbit coupling rest on a further run, with no atom moved. All the others leave it out. In our tests on six compounds, our DFT code and VASP differed by 0.01 eV per atom on average in the coupling's effect on the formation energy.", "The hull is built from a list of measured and predicted phases of these elements, in the same method. Most of those were relaxed by a learned potential and then loosely by DFT, which in a few left the potential's cell as it was.", "In our tests the cohesive energies of 22 transition metals missed by 0.4 eV per atom on average, and a compound carries its elements' errors in proportion.", "The states at the Fermi level are averaged over about 0.1 eV.", "A label such as Pt1 counts that element's sites, in the structure's order.", "The formation energy is relative to fcc Sr (ferromagnetic in r²SCAN, unlike the real metal; the moments lower that metal by about 8 meV per Sr atom), fcc Pt, fcc Al and diamond Si.", "Our list of phases has no other structure of this formula, so none was compared."], "structure": {"origin_choice": 2, "cell": {"a": 4.28, "c": 10.356}, "sites": [["Sr", "2c", 0.25, 0.25, 0.2446], ["Pt", "2a", 0.75, 0.25, 0], ["Pt", "2c", 0.25, 0.25, 0.6378], ["Al", "2b", 0.75, 0.25, 0.5], ["Si", "2c", 0.25, 0.25, 0.8796]], "relaxed_in": "r²SCAN", "before_relaxation": {"source": "a calculated one from the Open Quantum Materials Database", "space_group": "P4/nmm", "origin_choice": 2, "cell": {"a": 4.318, "c": 10.363}, "sites": [["Sr", "2c", 0.25, 0.25, 0.2446], ["Pt", "2a", 0.75, 0.25, 0], ["Pt", "2c", 0.25, 0.25, 0.6372], ["Al", "2b", 0.75, 0.25, 0.5], ["Si", "2c", 0.25, 0.25, 0.8788]]}}, "values": {"formation_energy_eV_per_atom": -1.033, "energy_above_hull_meV_per_atom": 68, "cohesive_energy_eV_per_atom": 5.32, "band_gap_eV": 0.0, "states_at_fermi_level_per_eV_per_atom": 0.54, "unenhanced_sommerfeld_coefficient_mJ_per_K2_per_mol_of_atoms": 1.27, "density_g_per_cm3": 9.33, "volume_Å3_per_atom": 18.97, "magnetic_order": "none", "formation_energy_with_spin_orbit_eV_per_atom": -1.016, "band_gap_with_spin_orbit_eV": 0.0, "states_at_fermi_level_with_spin_orbit_per_eV_per_atom": 0.54, "dimensions_of_bonding": 3, "is_polar": false, "nearest_neighbours_Å": {"Pt–Si": 2.48, "Pt–Al": 2.57, "Sr–Pt": 3.26}, "neighbours": {"Sr": "8 Pt (4 at 3.26 and 4 at 3.32 Å), 4 Si at 3.29 Å and 4 Al at 3.40 Å [1 more Si at 3.78 Å]", "Pt1": "4 Si at 2.48 Å, 4 Pt at 3.03 Å and 4 Sr at 3.32 Å", "Pt2": "1 Si at 2.50 Å, 4 Al at 2.57 Å and 4 Sr at 3.26 Å", "Al": "4 Pt at 2.57 Å, 4 Al at 3.03 Å and 4 Sr at 3.40 Å [distorted cuboctahedron]", "Si": "5 Pt (4 at 2.48 and 1 at 2.50 Å) and 4 Sr at 3.29 Å [1 more Sr at 3.78 Å]"}, "shortest_distances_of_other_pairs_Å": {"Si–Si": 3.92}, "lowest_mixture_of_other_formulas": [{"formula": "SrPtSi", "space_group": "P2_13", "share_of_atoms": 0.6, "formation_energy_eV_per_atom": -1.095, "structure_is_from": "the Materials Project"}, {"formula": "PtAl", "space_group": "P2_13", "share_of_atoms": 0.4, "formation_energy_eV_per_atom": -1.11, "structure_is_from": "the Materials Project"}], "energy_above_that_mixture_meV_per_atom": 68}, "notes_on_the_results": {"notes": ["No lower state came from starting with parallel or opposed spins."]}, "run_times": {"relaxation_and_ground_state": ["The learned potential PET-MAD, first guess at the structure, which DFT may not use (10 atoms): 13 s on 4 vCPUs (AMD EPYC).", "Our DFT code, r²SCAN single point, 9 runs (10 atoms): from 8 s (192 k-points, light settings) to 18 s (192 k-points, spin-polarised, light settings) on 4 vCPUs (AMD EPYC), summing to 1.9 min.", "Our DFT code, r²SCAN single point, 3 runs (20 atoms, spin-polarised, light settings): from 11 s (100 k-points) to 15 s (96 k-points) on 16 vCPUs (AMD EPYC), summing to 40 s.", "Our DFT code, r²SCAN relaxation (10 atoms, 196 k-points, 5 steps): 19 s on 4 vCPUs (AMD EPYC).", "Our DFT code, r²SCAN single point with band energies (10 atoms, 256 k-points, bands at 126 k-points): 8 s on 16 vCPUs (AMD EPYC).", "Our DFT code, r²SCAN single point with density of states (10 atoms, 147 k-points, 1,176-point k-mesh for the density of states): 13 s on 4 vCPUs (AMD EPYC).", "Our DFT code, r²SCAN+SOC single point with density of states (10 atoms, 147 k-points, 1,176-point k-mesh for the density of states): 25 s on 16 vCPUs (AMD EPYC).", "Together these used 30 vCPU-minutes."]}}